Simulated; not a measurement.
{"title": "Dissociative adsorption, on bare GaN(10-10): Ti(NMe₂)₄ dissociates at its bond to NMe₂", "sort": "dissociative adsorption", "process": "Steps of this sort occur in chemical vapour and atomic layer deposition. These molecules and this surface are one of many combinations that were calculated for comparison, and need not be a working process.", "equation": "Ti(NMe₂)₄ → Ti(NMe₂)₃* + NMe₂*", "notation": "A star marks what is bound to the surface. NMe₂ is dimethylamido.", "surface": "bare GaN(10-10)", "molecules": ["Ti(NMe₂)₄, tetrakis(dimethylamido)titanium (TDMAT)"], "series": [{"series": "on several surfaces: Ti(NMe₂)₄ dissociates at its bond to NMe₂", "what_changes": "the surface", "here": "bare GaN(10-10)"}, {"series": "on bare GaN(10-10): M(NMe₂)₄ dissociates at its bond to NMe₂", "what_changes": "the central atom M", "here": "Ti"}, {"series": "on bare GaN(10-10): TiL₄ dissociates at its bond to L", "what_changes": "the ligand L", "here": "NMe₂"}], "method": {"slab": "The slab was cut from the bulk crystal, with 4 bilayers and a bare, relaxed back. The lowest 2 are held. The cell has r²SCAN+rVV10's own lattice constants. For this record DFT relaxed all but the 48 held atoms of the slab's 96 (Ga₄₈N₄₈), in a periodic cell of 10.85 by 10.35 Å at 118° (0.99 nm²) that is 30 Å high. Any DFT that went into making the slab beforehand, as for its lattice constants, was done in our DFT code, another plane-wave PAW code.", "dft": "Plane-wave PAW DFT in VASP 6.6.1, with a cutoff of 500 eV, the Γ point alone, Gaussian smearing of 0.01 eV and a dipole correction. Each gas is one molecule in a box, at the same cutoff. The PAW datasets are VASP's C_GW_new, Ga_d, H_GW, N_GW_new and Ti_sv_GW, whose projectors are applied in real space on slabs. Structures were converged on r²SCAN+rVV10's own forces, to 0.03 eV/Å unless a doubt says otherwise, by our optimiser, in which a learned potential only chooses the next point. Each energy is then a single point from a fresh start, with its total moment held at a whole number. Where a closed shell on a slab had orbitals that polarise easily, or a narrow gap, a start with opposed moments was tried too, and a triplet if that won, if the gap was narrow or, in r²SCAN+rVV10, if one atom had filled and empty levels close together. A molecule with a small gap was tried at other total moments. Other methods began from r²SCAN+rVV10's moments, and on a slab kept an open shell's total. The lowest state is given, and that search can miss a lower one. The values in HSE06-D3(BJ), rev-vdW-DF2 and RPBE are such single points on r²SCAN+rVV10's structures, and not those methods' own minima or saddles. RPBE has no dispersion term, so can put a state that dispersion binds, as it does a large adsorbed molecule, far too high. Short launches in RPBE start each run, seed its spins, and print the charges of r²SCAN+rVV10's orbitals, which they then hold still. Their energies and forces, of which VASP can warn, aren't used.", "search": "Paths were searched with the potential PET-MAD (PET-MAD-S 1.6, learned from r²SCAN without spin), with D3(BJ) added. From 8 choices of reacting atoms it relaxed 224 poses with the bonds half made, tried to climb from 32 of them to saddles, and drove the bonds from 52 other starts, and found 25 paths, repeats included. The choices were of these sorts: with the molecule's Ti brought to an N atom bonded to three Ga, and its N to a Ga atom bonded to three N, across the bond between those; with the molecule's Ti brought to an N atom bonded to three Ga, and its N to a Ga atom bonded to three N; with the molecule's Ti brought to an N atom bonded to four Ga, and its N to a Ga atom bonded to three N, across the bond between those. A second learned potential made 184 further searches for saddles and relaxed 200 poses of the adsorbed gas. 4 of the lowest paths were then tried in DFT. The record gives one that runs downhill from the gas if there is one, and otherwise the lowest, preferring those without side reactions. Each saddle has a negative curvature in DFT, and was followed down on both sides. A lower path, or another reaction altogether, may exist. Any barrier between the gas and the path's start wasn't searched for in DFT.", "zero_point_terms": "They are harmonic, from the vibrations of 15 atoms at and around the reacting bonds, with all the others held. Each is for r²SCAN+rVV10's own states, and needn't suit a method whose value is between others. None is given for a value whose free molecule isn't wholly among those atoms. DFT's are from central differences of 0.03 Å, which soften the turning of an X–H, so that a free H₂'s or HF's reads up to about 200i cm⁻¹. "}, "known_errors": ["This sort of step missed our check against measurements. Against 2 measured activation energies of water's and methanol's sticking on Si(001), with zero-point terms added, r²SCAN+rVV10 was off by 0.45 eV on average (123% of their mean size), and too low in each. On the same structures the error was 0.27 eV (74%) in HSE06-D3(BJ), 0.33 eV (92%) in rev-vdW-DF2, 0.15 eV (40%) in RPBE. An apparent activation energy of sticking is only a rough measure of the saddle's energy from the gas. No precursor was checked. These checks, and any counts of repeated searches, are from calculations in our DFT code, another code. On our DFT code's structures for 81 cases, VASP's barriers and energies differed from that code's by a mean 0.016 eV in r²SCAN+rVV10 (1.4% of their mean size), by 0.009 eV or less in HSE06-D3(BJ) and RPBE (under 1%), and by 0.031 eV in rev-vdW-DF2 (3%). In the 38 quickest of 64 cases that were repeated whole, r²SCAN+rVV10's values differed by a median 0.013 eV (1%). But three of those searches ended with another path or site, and had values up to fourfold, or 1.5 eV, apart.", "In 97 random steps of this kind, searched with one potential, a second search with twice the tries found a path more than 0.1 eV lower, or one with no barrier, in 16, where barriers averaged 0.9 eV. Three slower ones hadn't ended, and neither search can find a mechanism that wasn't among its routes.", "In our DFT code, a finer k-mesh moved barriers and reaction energies by under 0.01 eV on average (under 1%), and by 0.17 eV at most.", "Energies are electronic ones, extrapolated to no smearing, with no zero-point, thermal or entropy terms and no spin–orbit coupling. They hold for this slab and coverage, and the slab's size wasn't varied for this case."], "doubts": ["Some of these results are doubtful; see the notes after them."], "reacting_bonds": {"site_and_mechanism": "with the molecule's Ti brought to an N atom bonded to three Ga, and its N to a Ga atom bonded to three N", "bonds_to_form": ["Ti97–N93", "N108–Ga89"], "bonds_to_break": ["Ti97–N108"]}, "outcome": "One saddle was found on the path.", "values": [{"quantity": "barrier, for a later part of the step", "definition": "The energy of the saddle less that of the path's start.", "eV": {"r²SCAN+rVV10": 0.18, "HSE06-D3(BJ)": 0.14, "rev-vdW-DF2": 0.13, "RPBE": 0.03}}, {"quantity": "saddle's energy from the gas, for a later part of the step", "definition": "The energy of the saddle less that of the reactants apart. It's negative where the saddle lies below the gas's level.", "eV": {"r²SCAN+rVV10": -3.95, "HSE06-D3(BJ)": -4.09, "rev-vdW-DF2": -3.39, "RPBE": -0.4}, "agreement": "The slab's 3 methods with dispersion agree on the sign, and span 0.70 eV, or 18% of r²SCAN+rVV10's value. RPBE, without dispersion, has the same sign as r²SCAN+rVV10."}, {"quantity": "reverse barrier, for a part of the step", "definition": "The energy of the saddle less that of the path's end.", "eV": {"r²SCAN+rVV10": 0.36, "HSE06-D3(BJ)": 0.24, "rev-vdW-DF2": 0.36, "RPBE": 0.29}}, {"quantity": "reaction energy", "definition": "The energy of the path's end less that of the reactants apart. It's negative where the step releases energy. The product is the minimum in which this path ends, and may not be the lowest.", "eV": {"r²SCAN+rVV10": -4.31, "HSE06-D3(BJ)": -4.33, "rev-vdW-DF2": -3.75, "RPBE": -0.68}, "agreement": "The slab's 3 methods with dispersion agree on the sign, and span 0.58 eV, or 13% of r²SCAN+rVV10's value. RPBE, without dispersion, has the same sign as r²SCAN+rVV10."}], "notes": ["A separate search over sites and conformers found no product of this equation alone that lies more than 0.05 eV below this path's.", "In the potential, 3 of the 25 paths that were found reached the product with no saddle.", "The first search's path had its top at -3.95 eV from the reactants apart in r²SCAN+rVV10, and a saddle at which none of the step's bonds was clearly changing. So the search was repeated from another seed. That gave a path whose saddles and end reach -3.54 eV, and whose last energy, with any further reactions, is -3.59 eV. It was less sound or not clearly better, so this record gives the first. The first's last energy is -4.31 eV.", "No rate is given, since the barrier or the vibrations that were calculated don't support one.", "HSE06-D3(BJ)'s exact exchange is on VASP's coarser grid (PRECFOCK = Fast). "], "states": {"about": "All of these are r²SCAN+rVV10's, unless a key names another method. An atom's number is its place in the cell, and a bonded neighbour is any atom within about 1.3 times the sum of the covalent radii, which at a saddle can be a mere contact. Energies count from the surface before the step, with any arriving gas far away. An imaginary wavenumber is from DFT's curvature along a direction that the optimiser's model gave, so its size is roughly a lower limit. A slab's gap and edges are those of the whole thin slab at its k-points, surface states and underside included, so they aren't the material's own. Where a molecule has no bound empty level, its LUMO is a state of its box. The dipole is the whole cell's, and is positive where its positive end is on top. Bader's charges are from VASP's smooth valence density, in basins that critic2 found, and in tests lay up to 0.23 e from those of our DFT code (about 6% of Si's, and 10% of H's). ", "in_order": [{"state": "the surface before the step", "is": "a minimum", "bonded_neighbours_Å": {"Ga89": "N95 1.81, N80 1.90, N83 1.90", "N93": "Ga87 1.81, Ga78 1.89, Ga76 1.89"}, "bader_charges_e": {"Ga89": 1.5, "N93": -1.53}, "gap_eV": {"r²SCAN+rVV10": 1.91, "HSE06-D3(BJ)": 2.82}, "band_edges_from_the_vacuum_eV": {"r²SCAN+rVV10": {"highest_filled": -5.87, "lowest_empty": -3.96}, "HSE06-D3(BJ)": {"highest_filled": -6.31, "lowest_empty": -3.49}}, "dipole_e_Å": -0.02}, {"state": "the arriving gas", "is": "a molecule of TiC₈H₂₄N₄", "lengths_Å": {"Ti97–N108": 1.91}, "bonded_neighbours_Å": {"Ti97": "N126 1.91, N99 1.91, N108 1.91, N117 1.91", "N108": "C107 1.44, C109 1.45, Ti97 1.91"}, "bader_charges_e": {"Ti97": 2.04, "N108": -1.26}, "homo_lumo_gap_eV": {"r²SCAN+rVV10": 3.45, "HSE06-D3(BJ)": 4.54}}, {"state": "the path's start", "is": "a minimum", "energy_eV": -4.14, "lengths_Å": {"Ti97–N93": 2.04, "N108–Ga89": 3.47, "Ti97–N108": 3.63}, "bonded_neighbours_Å": {"Ga89": "N95 1.84, N83 1.90, N80 1.91", "N93": "Ga76 1.99, Ga87 2.05, Ga78 2.10, Ti97 2.04", "Ti97": "N126 1.92, N91 2.02, N93 2.04, N117 2.21, N99 2.26", "N108": "C109 1.42, C107 1.46, Ga87 1.93"}, "bader_charges_e": {"Ga89": 1.51, "N93": -1.6, "Ti97": 2.04, "N108": -1.26, "sum over the atoms from the gas": 0.0}, "gap_eV": {"r²SCAN+rVV10": 1.82, "HSE06-D3(BJ)": 2.73}, "dipole_e_Å": 0.71, "other_bonds_since_the_reactants": "Ga85–N99, Ga86–N117, Ga87–N108 and N91–Ti97 formed"}, {"state": "the saddle", "is": "a saddle", "energy_eV": -3.95, "lengths_Å": {"Ti97–N93": 2.04, "N108–Ga89": 3.3, "Ti97–N108": 3.78}, "angles_deg": {"N108–Ti97–N93": 57, "Ti97–N108–Ga89": 106}, "bonded_neighbours_Å": {"Ga89": "N95 1.83, N83 1.89, N80 1.90", "N93": "Ga76 1.99, Ga87 2.06, Ga78 2.08, Ti97 2.04", "Ti97": "N126 1.93, N91 2.03, N93 2.04, N117 2.23, N99 2.26", "N108": "C109 1.44, C107 1.45, Ga87 1.90"}, "bader_charges_e": {"Ga89": 1.5, "N93": -1.59, "Ti97": 2.05, "N108": -1.32, "sum over the atoms from the gas": -0.05}, "gap_eV": {"r²SCAN+rVV10": 1.3, "HSE06-D3(BJ)": 2.27}, "dipole_e_Å": 0.6, "other_bonds_since_the_reactants": "Ga85–N99, Ga86–N117, Ga87–N108 and N91–Ti97 formed"}, {"state": "the path's end", "is": "a minimum", "energy_eV": -4.31, "lengths_Å": {"Ti97–N93": 2.02, "N108–Ga89": 2.16, "Ti97–N108": 4.26}, "bonded_neighbours_Å": {"Ga89": "N95 1.88, N83 1.94, N80 1.98, N108 2.16", "N93": "Ga76 2.00, Ga87 2.03, Ga78 2.13, Ti97 2.02", "Ti97": "N126 1.95, N93 2.02, N91 2.02, N99 2.23, N117 2.24", "N108": "C109 1.46, C107 1.47, Ga87 2.16, Ga89 2.16"}, "bader_charges_e": {"Ga89": 1.57, "N93": -1.58, "Ti97": 2.05, "N108": -1.23, "sum over the atoms from the gas": 0.01}, "gap_eV": {"r²SCAN+rVV10": 1.95, "HSE06-D3(BJ)": 2.83}, "dipole_e_Å": 0.81, "other_bonds_since_the_reactants": "Ga85–N99, Ga86–N117, Ga87–N108 and N91–Ti97 formed"}]}, "structures": {"about": "Positions in Å of the reacting groups and the atoms that hold them, with the vacuum along +z. The slab is periodic in its plane, so two bonded atoms may be printed a cell apart. The minima and saddles are r²SCAN+rVV10's.", "the path's start": "Ga76 13.62 1.54 14.07; Ga78 5.55 2.96 14.39; N80 9.94 1.72 14.28; N83 7.10 0.23 14.23; Ga85 13.47 -1.45 15.13; Ga86 11.04 3.09 15.12; Ga87 5.47 -0.04 15.29; Ga89 8.15 1.65 14.93; N91 12.57 0.29 15.09; N93 15.12 1.62 15.38; N95 7.24 3.23 15.17; Ti97 13.62 1.05 16.64; C98 14.43 -1.81 17.97; N99 13.44 -1.15 17.10; C100 12.10 -1.60 17.52; H101 14.05 -1.86 19.00; H102 14.63 -2.83 17.63; H103 15.35 -1.23 17.97; H104 12.03 -2.70 17.48; H105 11.32 -1.18 16.89; H106 11.90 -1.32 18.56; C107 6.77 -1.39 17.65; N108 6.16 -0.20 17.09; C109 6.99 0.92 17.40; H110 6.77 -1.32 18.76; H111 6.25 -2.30 17.35; H112 7.82 -1.52 17.33; H113 6.55 1.88 17.12; H114 8.01 0.88 16.87; H115 7.28 0.94 18.46; C116 10.88 1.68 17.60; N117 11.91 2.42 16.85; C118 12.26 3.62 17.63; H119 10.53 0.82 17.02; H120 10.02 2.33 17.82; H121 11.28 1.32 18.56; H122 13.15 4.12 17.23; H123 11.44 4.36 17.61; H124 12.48 3.35 18.67; C125 15.12 2.37 18.67; N126 14.11 1.34 18.48; C127 13.68 0.82 19.75; H128 15.45 2.79 17.71; H129 14.73 3.20 19.29; H130 16.00 1.96 19.17; H131 12.90 0.07 19.63; H132 14.52 0.35 20.28; H133 13.29 1.61 20.41", "the saddle": "Ga76 13.62 1.55 14.06; Ga78 5.55 2.97 14.40; N80 9.93 1.71 14.26; N83 7.10 0.22 14.19; Ga85 13.49 -1.43 15.14; Ga86 11.03 3.09 15.11; Ga87 5.50 0.00 15.31; Ga89 8.14 1.64 14.89; N91 12.56 0.30 15.10; N93 15.11 1.65 15.38; N95 7.24 3.20 15.19; Ti97 13.61 1.10 16.64; C98 14.56 -1.76 17.91; N99 13.52 -1.11 17.11; C100 12.21 -1.59 17.59; H101 14.33 -1.67 18.98; H102 14.63 -2.82 17.66; H103 15.52 -1.27 17.72; H104 12.17 -2.69 17.55; H105 11.39 -1.19 16.99; H106 12.04 -1.31 18.63; C107 6.96 -1.23 17.67; N108 6.32 -0.11 17.02; C109 6.49 1.07 17.82; H110 6.61 -1.32 18.72; H111 6.78 -2.16 17.14; H112 8.06 -1.10 17.72; H113 6.09 1.96 17.33; H114 7.57 1.27 18.02; H115 6.02 0.96 18.81; C116 10.80 1.56 17.52; N117 11.81 2.40 16.84; C118 11.98 3.61 17.68; H119 10.51 0.71 16.91; H120 9.89 2.15 17.73; H121 11.17 1.20 18.49; H122 12.81 4.23 17.31; H123 11.08 4.23 17.64; H124 12.19 3.34 18.71; C125 14.81 2.78 18.64; N126 14.10 1.52 18.46; C127 13.74 0.97 19.74; H128 15.09 3.22 17.68; H129 14.20 3.51 19.19; H130 15.74 2.64 19.21; H131 13.15 0.06 19.62; H132 14.64 0.71 20.33; H133 13.16 1.68 20.34", "the path's end": "Ga76 13.62 1.55 14.06; Ga78 5.58 3.00 14.37; N80 9.86 1.69 14.34; N83 7.11 0.19 14.10; Ga85 13.51 -1.41 15.10; Ga86 10.99 3.07 15.13; Ga87 5.55 0.09 15.21; Ga89 8.06 1.52 15.15; N91 12.57 0.30 15.11; N93 15.12 1.65 15.38; N95 7.24 3.20 15.19; Ti97 13.63 1.12 16.63; C98 14.92 -1.58 17.72; N99 13.72 -1.07 17.07; C100 12.53 -1.68 17.68; H101 14.91 -1.37 18.80; H102 15.01 -2.67 17.57; H103 15.82 -1.12 17.30; H104 12.58 -2.77 17.61; H105 11.62 -1.34 17.18; H106 12.44 -1.43 18.75; C107 7.60 -0.60 17.47; N108 6.99 0.53 16.75; C109 6.57 1.50 17.76; H110 6.92 -0.96 18.26; H111 7.82 -1.44 16.82; H112 8.53 -0.28 17.96; H113 6.21 2.40 17.28; H114 7.43 1.77 18.40; H115 5.79 1.06 18.39; C116 10.83 1.46 17.52; N117 11.79 2.37 16.86; C118 11.90 3.56 17.73; H119 10.60 0.60 16.89; H120 9.89 1.99 17.73; H121 11.22 1.10 18.48; H122 12.66 4.25 17.36; H123 10.95 4.11 17.72; H124 12.14 3.28 18.75; C125 14.78 2.86 18.62; N126 14.13 1.56 18.45; C127 13.81 1.01 19.74; H128 15.03 3.30 17.65; H129 14.14 3.56 19.16; H130 15.71 2.76 19.19; H131 13.28 0.06 19.65; H132 14.72 0.83 20.34; H133 13.17 1.69 20.33"}, "notes_on_the_results": {"doubts": ["Off the path, the search met a minimum at -4.16 eV in r²SCAN+rVV10, in which bonds have already changed (Ga88–N126 formed, and Ti97–N108 and Ti97–N126 lengthened by over a fifth). So there may be an easier way, and no value counts from it.", "At the path's start Ti97–N108 parted already. No saddle was located for that, and one may lie higher.", "In the saddle the molecule comes within 2.5 Å of its periodic image, so the values are those of a crowded layer.", "At the saddle none of the step's own bonds is clearly forming or breaking: each is either well beyond a bond's length or little changed by the unstable mode, in which H114 moves most. So it's either a very loose saddle or that of another motion on the way, such as a group's turning. Values that rest on it are this path's, and a better path may lie lower."]}, "run_times": ["search for the step's paths with the learned potential PET-MAD and D3(BJ), 2 runs (133 atoms): 11,539 to 19,762 s each on 16 vCPUs (AMD EPYC).", "first guesses at the step's saddles with the learned potential PET-MAD and D3(BJ), 2 runs (133 atoms): 750 to 779 s each on 16 vCPUs (AMD EPYC).", "searches for saddles and their ends with a learned potential, and not DFT, 6 runs (133 atoms): 45 to 216 s each on one shared H100.", "turning groups about their bonds, with no energies, 2 runs: 3 to 4 s each on 4 vCPUs (AMD EPYC).", "relaxations with a learned potential, and not DFT, 3 runs (133 atoms): 47 to 97 s each on one shared H100.", "checks of the proposed structures with the learned potential PET-MAD and D3(BJ), 3 runs (133 atoms): 24 to 359 s each on 8 vCPUs (AMD EPYC, Intel Xeon).", "r²SCAN+rVV10 relaxation in VASP, with the learned potential PET-MAD choosing the steps, 8 runs (96 to 133 atoms): 475 to 1,484 s each on 32 vCPUs (AMD EPYC, Intel Xeon).", "r²SCAN+rVV10 single point in VASP, after a rough start in RPBE, 14 runs (96 to 133 atoms): 324 to 6,125 s each on 32 vCPUs (AMD EPYC, Intel Xeon).", "r²SCAN+rVV10 relaxation of a molecule in VASP, with the learned potential PET-MAD choosing the steps, 2 runs (37 atoms): 984 to 5,798 s each on 8 vCPUs (AMD EPYC).", "r²SCAN+rVV10 single point of a molecule in VASP, after a rough start in RPBE (37 atoms): 748 s on 8 vCPUs (AMD EPYC).", "r²SCAN+rVV10 search for saddles and their ends in VASP, with the learned potential PET-MAD choosing the steps, 4 runs (133 atoms): 12,419 to 46,000 s each on 32 vCPUs (AMD EPYC).", "search for the lowest product with the learned potential PET-MAD and D3(BJ) (133 atoms): 468 s on 16 vCPUs (Intel Xeon).", "rev-vdW-DF2 single point of a molecule in VASP, after a rough start in RPBE (37 atoms): 2,376 s on 8 vCPUs (Intel Xeon).", "RPBE single point of a molecule in VASP, after a rough start in RPBE (37 atoms): 480 s on 8 vCPUs (Intel Xeon).", "HSE06-D3(BJ) single point of a molecule in VASP, after a rough start in RPBE (37 atoms): 142 s on 8 vCPUs (Intel Xeon).", "rev-vdW-DF2 single point in VASP, after a rough start in RPBE, 10 runs (96 to 133 atoms): 326 to 1,535 s each on 16 vCPUs (AMD EPYC, Intel Xeon).", "RPBE single point in VASP, after a rough start in RPBE, 10 runs (96 to 133 atoms): 266 to 1,444 s each on 16 vCPUs (AMD EPYC, Intel Xeon).", "HSE06-D3(BJ) single point in VASP, after a rough start in RPBE, 10 runs (96 to 133 atoms): 683 to 6,488 s each on 32 vCPUs (AMD EPYC, Intel Xeon).", "r²SCAN+rVV10 force constants by finite differences in VASP, 9 runs (96 to 133 atoms): 4,707 to 16,206 s each on 32 vCPUs (AMD EPYC, Intel Xeon).", "r²SCAN+rVV10 force constants by finite differences in VASP, 2 runs (37 atoms): 5,298 to 5,685 s each on 8 vCPUs (AMD EPYC, Intel Xeon)."]}